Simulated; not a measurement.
{"material": "amorphous SiO₂/largely crystalline HfO₂ with an oxide layer of 75% Ti and 25% Yb", "family": "dipole layers between amorphous silica and largely crystalline hafnia", "design": {"dopant": "Ti", "codopant": "Yb", "share": 25}, "added_cations_1e14_per_cm2": {"Ti": 5.44, "Yb": 1.81}, "method": "Learned potentials made this structure. NEP89 quenched the two films, and PET-MAD relaxed them, and then, with every mass set to 25 u, melted the middle of the stack at 5000 K, held it at 3200 K for 4.5 ps, cooled it to 1400 K in 9 ps and then to 100 K, and relaxed it. r²SCAN in VASP at 420 eV (PAW, Γ point, dipole correction) then relaxed it for up to 12 steps, towards 0.12 eV/Å. Atoms tagged 0 stayed where the potentials put them, and those tagged 2 moved as one body. A threshold shift is the vacuum step of a blank, which is the same stack with a layer of HfO₂, less this stack's. The learned potential is poor for open 4f shells, so it melted Lu in place of Yb, and only the DFT relaxation tells the two apart. There Yb is trivalent, with its 4f electrons held in the core, so their levels are left out of the gap. Our DFT code has no PAW file of Eu, Gd or Yb with 4f in the core, so VASP calculated these cells. The undoped ones are our DFT code's.", "check_against_measurements": "This method missed its check: for six elements, differences between mean shifts were 0.32 V off, where 0.25 was allowed and predicting no change gives 0.44. That supports a large change's direction, and not its size. The other quantities are unchecked. Measured with Ti alone, in other stacks: about +0.25 V for 1 nm of its oxide (Maeng et al., Applied Physics Letters 96, 082905, 2010). No measured shift was compared for Yb.", "limits": "There is no silicon channel, gate metal or fixed charge, and the layer was put at the interface by hand. The potentials have no explicit long-range electrostatics. PET-MAD's energies favour large dipoles more than r²SCAN's do, so it probably exaggerates differences between layers. The slab's free faces can set its gap. The melt's height is fixed by an assumed volume for each oxide, which the added thickness mostly repeats.", "note": "This is one small glass. Its step scatters from glass to glass by 0.6 to 1.2 V, depending on the layer, so only the mean of many is a prediction. A state's shares are of its weight inside VASP's PAW spheres, and another division would give other shares.", "zero_of_the_shifts": "The blank only adds HfO₂ to HfO₂, which should shift nothing, yet its vacuum step lies 0.26 ± 0.05 V from that of the stack with no layer, for an unknown cause. So the zero of these shifts is unsure by about that much, and those from the blank were mostly more negative than the measured ones. This layer's mean shift is negative from the blank and positive from the stack with no layer, so the calculation doesn't show which way it moves a threshold.", "threshold_shift_of_all_cells_V": {"mean": -0.087, "standard_error": 0.07, "cells": 126, "mean_from_the_stack_with_no_layer": 0.182}, "r2SCAN": {"vacuum_step_hafnia_less_silica_eV": -0.268, "slab_gap_eV": 2.938, "highest_filled_state_shares": {"Si": 0.0, "O": 0.95, "Hf": 0.04, "Ti": 0.0, "Yb": 0.0}, "lowest_empty_state_shares": {"Si": 0.01, "O": 0.09, "Hf": 0.01, "Ti": 0.89, "Yb": 0.0}, "threshold_shift_V": -1.664, "largest_force_left_eV_per_angstrom": 0.118, "dopants": {"Ti": {"effective_coordination_number": 4.47, "oxygen_bond_angstrom": 1.896, "share_of_its_oxygens_on_Si": 0.41, "share_of_its_oxygens_on_Hf": 0.66}, "Yb": {"effective_coordination_number": 5.53, "oxygen_bond_angstrom": 2.225, "share_of_its_oxygens_on_Si": 0.0, "share_of_its_oxygens_on_Hf": 1.0}}, "Si_O_Si_bridges": 40, "oxygens_on_one_Si": 15, "O_O_bonds": 0}, "structure_from_the_learned_potentials": {"cell_angstrom": [10.5, 10.5, 29.0], "elements": "Si O O O O Si Si O O O Si O Si O O Si Si O Si Si O O O O O O O Si O O Si O O O O O O O Si O Si Si O O Si O Si O O O O Si O O O O Si O O O Si O O Si O O Si O O Si Si Si O Hf Hf O O O O O O O O Hf O Hf O O O O O Hf O Hf O Hf O O O O O Hf Hf O O Hf Hf O O O O O Hf Hf O O O O Hf Hf O O O O Hf Hf O O O O Hf Hf O O Hf Hf O Hf Hf O O O Hf O O O Ti O O Yb Ti O Ti Yb O O O O O Ti O O O Ti O Ti O", "tags": "00000101101101110010101010110010110000110110010101101101111000011010010022122212111111222121212112212111221211122211112212211211122222211221221111111111111111111111111", "positions_angstrom": [[2.89, 8.423, 5.819], [7.888, 6.806, 6.167], [8.286, 2.009, 7.145], [9.665, 8.575, 5.671], [4.387, 8.602, 5.243], [8.013, 2.495, 11.323], [6.776, 9.222, 8.7], [3.293, 2.811, 10.822], [0.673, 5.622, 13.624], [8.072, 8.752, 7.836], [0.272, 8.438, 10.798], [0.538, 8.326, 12.364], [1.938, 3.24, 6.886], [7.044, 0.262, 9.167], [8.168, 6.0, 19.209], [7.818, 4.757, 9.303], [1.843, 8.073, 8.36], [3.144, 2.26, 6.406], [7.814, 7.402, 10.779], [1.388, 6.0, 6.36], [4.78, 0.35, 10.517], [4.971, 0.527, 5.654], [9.3, 6.742, 15.834], [1.742, 9.541, 5.461], [8.461, 3.652, 10.289], [8.966, 5.626, 8.355], [7.304, 5.901, 10.32], [8.159, 2.831, 14.49], [0.643, 9.047, 7.819], [0.4, 2.81, 6.582], [10.352, 1.028, 10.223], [2.182, 4.626, 6.123], [8.799, 9.398, 16.825], [7.881, 2.828, 12.864], [7.006, 9.18, 5.408], [5.868, 2.868, 6.098], [1.496, 6.551, 7.892], [10.315, 5.756, 6.063], [10.327, 9.813, 16.454], [6.68, 8.294, 9.982], [8.16, 8.385, 6.242], [5.501, 0.798, 11.926], [6.423, 1.987, 10.907], [10.125, 0.452, 6.191], [8.85, 5.644, 6.732], [0.945, 2.125, 10.694], [0.329, 9.528, 6.281], [1.641, 8.023, 9.958], [4.987, 1.571, 8.157], [8.977, 1.276, 11.032], [1.797, 3.202, 13.271], [9.874, 1.693, 7.163], [0.1, 9.99, 10.428], [6.464, 10.177, 12.484], [2.157, 7.042, 5.383], [7.639, 7.784, 12.334], [6.626, 8.703, 13.245], [1.416, 4.629, 11.039], [9.375, 7.653, 10.389], [5.635, 9.435, 7.573], [4.702, 1.822, 6.565], [6.578, 3.609, 8.459], [3.113, 8.473, 7.436], [1.716, 4.788, 12.694], [9.722, 3.065, 14.826], [1.97, 3.516, 8.471], [1.923, 3.352, 10.133], [10.328, 1.296, 8.648], [8.047, 4.34, 6.268], [5.749, 1.151, 9.486], [7.188, 3.207, 6.99], [5.518, 9.542, 5.96], [3.497, 2.162, 21.929], [10.496, 0.692, 23.322], [5.922, 4.742, 16.186], [6.992, 2.161, 21.934], [5.242, 4.649, 23.699], [5.248, 7.09, 23.75], [6.568, 6.425, 17.16], [5.248, 9.898, 23.695], [3.148, 5.562, 12.781], [5.305, 3.469, 20.136], [8.744, 8.826, 20.049], [5.21, 7.492, 18.444], [10.441, 0.925, 16.394], [1.803, 2.476, 18.32], [10.494, 4.69, 21.742], [10.491, 7.413, 21.937], [0.002, 9.941, 21.738], [6.798, 8.799, 18.021], [1.749, 9.896, 23.693], [3.802, 1.396, 15.844], [3.494, 4.69, 21.743], [1.525, 9.658, 13.499], [10.495, 2.164, 21.936], [3.507, 4.962, 19.657], [5.433, 5.969, 19.787], [3.495, 7.411, 21.939], [8.743, 4.649, 23.697], [8.553, 3.551, 20.057], [6.999, 7.409, 21.93], [1.839, 7.421, 18.197], [5.276, 2.3, 18.459], [0.193, 0.729, 13.691], [1.749, 1.837, 23.745], [3.498, 0.691, 23.32], [3.464, 10.147, 19.558], [8.741, 7.094, 23.757], [6.795, 3.773, 18.05], [8.98, 0.758, 19.4], [6.923, 1.012, 17.861], [3.501, 9.936, 21.738], [6.995, 5.943, 23.326], [8.743, 3.279, 22.224], [5.249, 8.742, 20.1], [0.344, 8.966, 15.16], [5.064, 2.856, 16.283], [1.824, 3.548, 20.102], [6.994, 0.694, 23.324], [8.744, 8.529, 22.222], [3.607, 1.032, 17.846], [1.742, 4.646, 23.698], [8.749, 9.902, 23.69], [5.257, 0.738, 19.786], [7.083, 10.124, 19.536], [1.744, 8.527, 22.221], [2.04, 2.465, 16.229], [3.641, 6.266, 18.021], [2.584, 0.824, 14.36], [5.243, 1.842, 23.752], [5.244, 3.281, 22.224], [5.248, 8.527, 22.223], [1.739, 7.088, 23.751], [6.995, 9.939, 21.741], [10.49, 5.942, 23.327], [8.475, 7.359, 17.556], [1.612, 0.804, 19.487], [1.746, 3.279, 22.222], [3.492, 5.941, 23.329], [10.292, 6.95, 18.39], [8.743, 1.842, 23.751], [6.996, 4.687, 21.742], [10.496, 9.932, 19.657], [7.666, 1.431, 15.194], [7.226, 9.066, 14.688], [1.486, 6.642, 16.335], [0.406, 6.914, 15.002], [7.346, 4.107, 15.052], [3.551, 8.763, 18.121], [8.681, 2.428, 18.157], [3.89, 6.831, 13.867], [4.64, 5.8, 15.152], [0.692, 1.968, 14.863], [10.363, 5.081, 19.574], [3.56, 3.54, 18.27], [1.762, 8.772, 20.078], [0.687, 9.319, 17.763], [4.621, 1.628, 12.943], [5.22, 7.926, 13.227], [2.793, 1.776, 12.359], [5.275, 10.485, 15.824], [1.806, 6.067, 19.699], [0.044, 3.443, 18.11], [7.025, 10.39, 16.018], [2.395, 0.126, 11.922], [6.991, 4.778, 19.76], [2.584, 8.033, 14.199]]}, "structure_after_r2SCAN": {"cell_angstrom": [10.5, 10.5, 29.0], "elements": "Si O O O O Si Si O O O Si O Si O O Si Si O Si Si O O O O O O O Si O O Si O O O O O O O Si O Si Si O O Si O Si O O O O Si O O O O Si O O O Si O O Si O O Si O O Si Si Si O Hf Hf O O O O O O O O Hf O Hf O O O O O Hf O Hf O Hf O O O O O Hf Hf O O Hf Hf O O O O O Hf Hf O O O O Hf Hf O O O O Hf Hf O O O O Hf Hf O O Hf Hf O Hf Hf O O O Hf O O O Ti O O Yb Ti O Ti Yb O O O O O Ti O O O Ti O Ti O", "tags": "00000101101101110010101010110010110000110110010101101101111000011010010022122212111111222121212112212111221211122211112212211211122222211221221111111111111111111111111", "positions_angstrom": [[2.89, 8.423, 5.819], [7.888, 6.806, 6.167], [8.286, 2.009, 7.145], [9.665, 8.575, 5.671], [4.387, 8.602, 5.243], [8.031, 2.499, 11.265], [6.776, 9.222, 8.7], [3.346, 2.773, 10.746], [0.764, 5.657, 13.452], [8.072, 8.752, 7.836], [0.255, 8.404, 10.771], [0.494, 8.281, 12.337], [1.938, 3.24, 6.886], [7.057, 0.266, 9.14], [8.3, 6.16, 18.873], [7.821, 4.757, 9.294], [1.843, 8.073, 8.36], [3.144, 2.26, 6.406], [7.823, 7.397, 10.75], [1.388, 6.0, 6.36], [4.832, 0.347, 10.525], [4.971, 0.527, 5.654], [9.378, 6.87, 15.595], [1.742, 9.541, 5.461], [8.511, 3.649, 10.239], [8.966, 5.626, 8.355], [7.296, 5.892, 10.313], [8.259, 2.923, 14.379], [0.643, 9.047, 7.819], [0.4, 2.81, 6.582], [10.372, 1.005, 10.221], [2.182, 4.626, 6.123], [8.993, 9.558, 16.701], [7.849, 2.847, 12.788], [7.006, 9.18, 5.408], [5.868, 2.868, 6.098], [1.496, 6.551, 7.892], [10.315, 5.756, 6.063], [10.481, 9.965, 16.214], [6.671, 8.28, 9.966], [8.16, 8.385, 6.242], [5.538, 0.844, 11.924], [6.437, 2.026, 10.853], [10.125, 0.452, 6.191], [8.85, 5.644, 6.732], [1.026, 2.064, 10.673], [0.329, 9.528, 6.281], [1.642, 8.008, 9.952], [4.987, 1.571, 8.157], [8.99, 1.274, 10.998], [1.933, 3.268, 13.157], [9.874, 1.693, 7.163], [0.109, 9.967, 10.425], [6.579, 10.282, 12.464], [2.157, 7.042, 5.383], [7.712, 7.826, 12.295], [6.721, 8.785, 13.19], [1.434, 4.616, 10.941], [9.374, 7.632, 10.312], [5.635, 9.435, 7.573], [4.702, 1.822, 6.565], [6.578, 3.609, 8.459], [3.113, 8.473, 7.436], [1.82, 4.828, 12.559], [9.844, 3.179, 14.565], [1.97, 3.516, 8.471], [1.968, 3.328, 10.098], [10.328, 1.296, 8.648], [8.047, 4.34, 6.268], [5.766, 1.159, 9.479], [7.188, 3.207, 6.99], [5.518, 9.542, 5.96], [3.606, 2.328, 21.573], [10.605, 0.857, 22.966], [6.054, 4.881, 15.967], [7.101, 2.327, 21.577], [5.35, 4.815, 23.343], [5.356, 7.256, 23.394], [6.671, 6.609, 16.873], [5.357, 10.064, 23.339], [3.248, 5.611, 12.548], [5.414, 3.64, 19.799], [8.809, 8.982, 19.685], [5.314, 7.665, 18.111], [10.599, 1.07, 16.086], [1.915, 2.655, 17.994], [10.602, 4.855, 21.386], [10.6, 7.579, 21.58], [0.11, 10.106, 21.382], [6.829, 9.074, 17.6], [1.858, 10.061, 23.337], [3.933, 1.557, 15.527], [3.603, 4.856, 21.387], [1.598, 9.675, 13.316], [10.603, 2.33, 21.58], [3.61, 5.134, 19.322], [5.539, 6.135, 19.443], [3.604, 7.576, 21.583], [8.851, 4.815, 23.341], [8.66, 3.717, 19.711], [7.108, 7.574, 21.574], [1.963, 7.601, 17.9], [5.358, 2.454, 18.16], [0.439, 0.932, 13.254], [1.858, 2.003, 23.389], [3.606, 0.857, 22.964], [3.518, 10.336, 19.22], [8.849, 7.259, 23.4], [6.887, 3.925, 17.735], [9.12, 0.921, 19.079], [7.009, 1.187, 17.66], [3.61, 10.101, 21.382], [7.104, 6.109, 22.97], [8.852, 3.445, 21.868], [5.435, 8.894, 19.752], [0.38, 9.107, 14.9], [5.196, 3.008, 15.984], [1.94, 3.712, 19.752], [7.102, 0.859, 22.968], [8.853, 8.695, 21.865], [3.7, 1.212, 17.519], [1.851, 4.811, 23.342], [8.857, 10.068, 23.333], [5.3, 0.899, 19.482], [7.149, 10.286, 19.246], [1.853, 8.692, 21.865], [2.196, 2.656, 15.896], [3.754, 6.45, 17.712], [2.645, 0.761, 14.22], [5.351, 2.008, 23.396], [5.352, 3.447, 21.868], [5.356, 8.693, 21.866], [1.847, 7.254, 23.395], [7.104, 10.105, 21.385], [10.599, 6.107, 22.971], [8.592, 7.541, 17.29], [1.699, 0.971, 19.134], [1.854, 3.445, 21.866], [3.6, 6.107, 22.973], [10.407, 7.195, 18.115], [8.851, 2.008, 23.395], [7.105, 4.852, 21.386], [10.581, 10.072, 19.319], [7.841, 1.566, 15.174], [7.335, 9.105, 14.636], [1.551, 6.778, 16.083], [0.474, 7.028, 14.736], [7.513, 4.267, 14.887], [3.671, 8.939, 17.817], [8.792, 2.579, 17.837], [3.972, 6.896, 13.651], [4.72, 5.895, 14.932], [0.836, 2.117, 14.597], [10.47, 5.254, 19.23], [3.673, 3.716, 17.938], [1.87, 8.945, 19.751], [0.932, 9.509, 17.451], [4.616, 1.662, 12.916], [5.289, 8.06, 13.094], [2.737, 1.693, 12.233], [5.372, 10.636, 15.587], [1.914, 6.226, 19.366], [0.157, 3.605, 17.77], [7.088, 10.453, 15.953], [2.535, 0.004, 11.739], [7.088, 4.947, 19.433], [2.64, 8.071, 14.001]]}, "run_times": ["melt and quench of 2 cells with the learned potential PET-MAD, 64 runs (167 atoms): 2,597 to 5,814 s each on 4 vCPUs (AMD EPYC, Intel Xeon).", "r²SCAN relaxation in VASP, 128 runs (167 atoms): 1,083 to 16,173 s each on 16 vCPUs (AMD EPYC, Intel Xeon).", "HSE06 single point in VASP, 4 runs (167 atoms): 1,856 to 2,210 s each on 16 vCPUs (AMD EPYC, Intel Xeon)."]}